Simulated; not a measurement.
{"series": "Ions by the loss of O from CrO2X, in the gas", "what_changes": "the ligand X", "about": "These values are gathered from the members' own records, and the series may have further members that aren't given here. A pair of members is compared in the methods that have both. The methods disagree on it if two put it in opposite orders, each by more than any stated margin, and it's otherwise too close to tell if one is within that margin. Signs are counted likewise. A percentage is null where the mean size is within the margin. Agreement between methods doesn't show that they're right.", "quantities": [{"quantity": "the threshold at 0 K of dissociative attachment, with the electron on what is lost, in eV", "methods_and_checks": ["A threshold is the least energy that an electron has to bring for the parts at rest, with no barrier or resonance calculated, and a negative one means that the step gives out energy. Single points in PySCF, in a triple-zeta basis with diffuse functions (quadruple zeta for CCSD(T)), on ωB97X-D3(BJ) structures, with a shared spin–orbit shift and, unless the value is vertical, zero-point energy. A member may never have been made. Each ion has the lowest form that any start reached. Other isomers weren't searched for, and may lie lower. Thresholds of attachment aren't checked against measurements."], "members": [{"member": "e⁻ + CrO2F → CrOF + O⁻ (X = F)", "note": "ωB97M-V is 0.62 eV from CCSD(T) for this value, so the main value is unsure. CCSD(T) is unsure, since its triples move it by 1.05 eV for this value. Its own record has more doubts.", "ωB97M-V": 2.77, "PBE0-D3(BJ)": 2.88, "r²SCAN-D4": 3.65, "B2GP-PLYP-D3(BJ)": 2.28, "CCSD(T)": 3.39}, {"member": "e⁻ + CrO2Cl → CrOCl + O⁻ (X = Cl)", "note": "ωB97M-V is 0.68 eV from CCSD(T) for this value, so the main value is unsure. CCSD(T) is unsure, since its triples move it by 1.10 eV for this value. Its own record has more doubts.", "ωB97M-V": 2.7, "PBE0-D3(BJ)": 2.84, "r²SCAN-D4": 3.63, "B2GP-PLYP-D3(BJ)": 2.31, "CCSD(T)": 3.38}, {"member": "e⁻ + CrO2Br → CrOBr + O⁻ (X = Br)", "note": "ωB97M-V is 0.69 eV from CCSD(T) for this value, so the main value is unsure. CCSD(T) is unsure, since its triples move it by 1.11 eV for this value. Its own record has more doubts.", "ωB97M-V": 2.7, "PBE0-D3(BJ)": 2.85, "r²SCAN-D4": 3.65, "B2GP-PLYP-D3(BJ)": 4.37, "CCSD(T)": 3.39}, {"member": "e⁻ + CrO2(OH) → CrO(OH) + O⁻ (X = OH, hydroxo)", "note": "ωB97M-V is 0.68 eV from CCSD(T) for this value, so the main value is unsure. CCSD(T) is unsure, since its triples move it by 1.16 eV for this value. Its own record has more doubts.", "ωB97M-V": 2.9, "PBE0-D3(BJ)": 3.02, "r²SCAN-D4": 3.77, "B2GP-PLYP-D3(BJ)": 2.35, "CCSD(T)": 3.58}], "agreement": {"margin": 0.05, "all methods": {"on_each_member's_sign": {"agree": 4, "disagree": 0}, "on_each_pair's_order": {"agree": 1, "disagree": 2, "too_close_to_tell": 3}}, "PBE0-D3(BJ) against ωB97M-V": {"on_each_member's_sign": {"agree": 4, "disagree": 0}, "on_each_pair's_order": {"agree": 3, "disagree": 0, "too_close_to_tell": 3}, "mean_difference": 0.13, "mean_absolute_difference_as_percent_of_the_mean_size": 4.7, "mean_absolute_difference_in_changes_between_members_as_percent_of_their_mean_size": 20.9}, "r²SCAN-D4 against ωB97M-V": {"on_each_member's_sign": {"agree": 4, "disagree": 0}, "on_each_pair's_order": {"agree": 3, "disagree": 0, "too_close_to_tell": 3}, "mean_difference": 0.907, "mean_absolute_difference_as_percent_of_the_mean_size": 32.8, "mean_absolute_difference_in_changes_between_members_as_percent_of_their_mean_size": 43.3}, "B2GP-PLYP-D3(BJ) against ωB97M-V": {"on_each_member's_sign": {"agree": 4, "disagree": 0}, "on_each_pair's_order": {"agree": 1, "disagree": 2, "too_close_to_tell": 3}, "mean_difference": 0.06, "mean_absolute_difference_as_percent_of_the_mean_size": 28.0, "mean_absolute_difference_in_changes_between_members_as_percent_of_their_mean_size": 1009.0}, "CCSD(T) against ωB97M-V": {"on_each_member's_sign": {"agree": 4, "disagree": 0}, "on_each_pair's_order": {"agree": 3, "disagree": 0, "too_close_to_tell": 3}, "mean_difference": 0.667, "mean_absolute_difference_as_percent_of_the_mean_size": 24.1, "mean_absolute_difference_in_changes_between_members_as_percent_of_their_mean_size": 31.3}}}, {"quantity": "the threshold at 0 K of dissociative ionisation, in eV", "methods_and_checks": ["A threshold is the least energy that an electron has to bring for the parts at rest, with no barrier or resonance calculated, and a negative one means that the step gives out energy. Single points in PySCF, in a triple-zeta basis with diffuse functions (quadruple zeta for CCSD(T)), on ωB97X-D3(BJ) structures, with a shared spin–orbit shift and, unless the value is vertical, zero-point energy. A member may never have been made. Each ion has the lowest form that any start reached. Other isomers weren't searched for, and may lie lower. The check that follows covers only the members that are marked as within it. On 16 measured thresholds of dissociative ionisation (of halomethanes, three hydrides and three carbonyls), ωB97M-V is off by a mean of 0.25 eV (2.1%), which passes the limit of 3% that was set beforehand, as do its trends."], "members": [{"member": "e⁻ + CrO2F → CrOF⁺ + O + 2 e⁻ (X = F)", "note": "ωB97M-V is 0.49 eV from CCSD(T) for this value, so the main value is unsure. CCSD(T) is unsure, since its triples move it by 0.94 eV for this value. Its own record has more doubts.", "ωB97M-V": 13.63, "PBE0-D3(BJ)": 13.68, "r²SCAN-D4": 14.51, "B2GP-PLYP-D3(BJ)": 13.17, "CCSD(T)": 14.12}, {"member": "e⁻ + CrO2Cl → CrOCl⁺ + O + 2 e⁻ (X = Cl)", "note": "The methods disagree on the spin of CrOCl⁺: the singlet is lower in B2GP-PLYP-D3(BJ), by up to 0.48 eV. The relaxed CrOCl⁺ is taken as the triplet in every method. ωB97M-V is 0.47 eV from CCSD(T) for this value, so the main value is unsure. Its own record has more doubts.", "ωB97M-V": 13.46, "PBE0-D3(BJ)": 13.48, "r²SCAN-D4": 14.28, "B2GP-PLYP-D3(BJ)": 12.83, "CCSD(T)": 13.93}, {"member": "e⁻ + CrO2Br → CrOBr⁺ + O + 2 e⁻ (X = Br)", "note": "The methods disagree on the spin of CrOBr⁺: the singlet is lower in B2GP-PLYP-D3(BJ), by up to 0.43 eV. The relaxed CrOBr⁺ is taken as the triplet in every method. ωB97M-V is 0.46 eV from CCSD(T) for this value, so the main value is unsure. Its own record has more doubts.", "ωB97M-V": 13.36, "PBE0-D3(BJ)": 13.36, "r²SCAN-D4": 14.14, "B2GP-PLYP-D3(BJ)": 14.66, "CCSD(T)": 13.82}, {"member": "e⁻ + CrO2(OH) → CrO(OH)⁺ + O + 2 e⁻ (X = OH, hydroxo)", "note": "ωB97M-V is 0.52 eV from CCSD(T) for this value, so the main value is unsure. CCSD(T) is unsure, since its triples move it by 1.01 eV for this value. Its own record has more doubts.", "ωB97M-V": 13.12, "PBE0-D3(BJ)": 13.15, "r²SCAN-D4": 13.98, "B2GP-PLYP-D3(BJ)": 12.32, "CCSD(T)": 13.64}], "agreement": {"margin": 0.05, "all methods": {"on_each_member's_sign": {"agree": 4, "disagree": 0}, "on_each_pair's_order": {"agree": 4, "disagree": 2}}, "PBE0-D3(BJ) against ωB97M-V": {"on_each_member's_sign": {"agree": 4, "disagree": 0}, "on_each_pair's_order": {"agree": 6, "disagree": 0}, "mean_difference": 0.025, "mean_absolute_difference_as_percent_of_the_mean_size": 0.2, "mean_absolute_difference_in_changes_between_members_as_percent_of_their_mean_size": 9.8}, "r²SCAN-D4 against ωB97M-V": {"on_each_member's_sign": {"agree": 4, "disagree": 0}, "on_each_pair's_order": {"agree": 6, "disagree": 0}, "mean_difference": 0.835, "mean_absolute_difference_as_percent_of_the_mean_size": 6.2, "mean_absolute_difference_in_changes_between_members_as_percent_of_their_mean_size": 20.9}, "B2GP-PLYP-D3(BJ) against ωB97M-V": {"on_each_member's_sign": {"agree": 4, "disagree": 0}, "on_each_pair's_order": {"agree": 4, "disagree": 2}, "mean_difference": -0.147, "mean_absolute_difference_as_percent_of_the_mean_size": 6.0, "mean_absolute_difference_in_changes_between_members_as_percent_of_their_mean_size": 396.9}, "CCSD(T) against ωB97M-V": {"on_each_member's_sign": {"agree": 4, "disagree": 0}, "on_each_pair's_order": {"agree": 6, "disagree": 0}, "mean_difference": 0.485, "mean_absolute_difference_as_percent_of_the_mean_size": 3.6, "mean_absolute_difference_in_changes_between_members_as_percent_of_their_mean_size": 12.3}}}, {"quantity": "the threshold at 0 K of dissociative attachment, with the electron on what remains, in eV", "methods_and_checks": ["A threshold is the least energy that an electron has to bring for the parts at rest, with no barrier or resonance calculated, and a negative one means that the step gives out energy. Single points in PySCF, in a triple-zeta basis with diffuse functions (quadruple zeta for CCSD(T)), on ωB97X-D3(BJ) structures, with a shared spin–orbit shift and, unless the value is vertical, zero-point energy. A member may never have been made. Each ion has the lowest form that any start reached. Other isomers weren't searched for, and may lie lower. Thresholds of attachment aren't checked against measurements."], "members": [{"member": "e⁻ + CrO2F → CrOF⁻ + O (X = F)", "note": "ωB97M-V is 0.69 eV from CCSD(T) for this value, so the main value is unsure. CCSD(T) is unsure, since its triples move it by 1.43 eV for this value. Its own record has more doubts.", "ωB97M-V": 2.65, "PBE0-D3(BJ)": 2.67, "r²SCAN-D4": 3.67, "B2GP-PLYP-D3(BJ)": 1.83, "CCSD(T)": 3.34}, {"member": "e⁻ + CrO2Cl → CrOCl⁻ + O (X = Cl)", "note": "ωB97M-V is 0.75 eV from CCSD(T) for this value, so the main value is unsure. CCSD(T) is unsure, since its triples move it by 1.46 eV for this value. Its own record has more doubts.", "ωB97M-V": 2.22, "PBE0-D3(BJ)": 2.28, "r²SCAN-D4": 3.28, "B2GP-PLYP-D3(BJ)": 1.51, "CCSD(T)": 2.98}, {"member": "e⁻ + CrO2Br → CrOBr⁻ + O (X = Br)", "note": "ωB97M-V is 0.76 eV from CCSD(T) for this value, so the main value is unsure. CCSD(T) is unsure, since its triples move it by 1.48 eV for this value. Its own record has more doubts.", "ωB97M-V": 2.13, "PBE0-D3(BJ)": 2.21, "r²SCAN-D4": 3.21, "B2GP-PLYP-D3(BJ)": 3.46, "CCSD(T)": 2.89}, {"member": "e⁻ + CrO2(OH) → CrO(OH)⁻ + O (X = OH, hydroxo)", "note": "ωB97M-V is 0.75 eV from CCSD(T) for this value, so the main value is unsure. CCSD(T) is unsure, since its triples move it by 1.55 eV for this value. Its own record has more doubts.", "ωB97M-V": 3.18, "PBE0-D3(BJ)": 3.21, "r²SCAN-D4": 4.18, "B2GP-PLYP-D3(BJ)": 2.61, "CCSD(T)": 3.93}], "agreement": {"margin": 0.05, "all methods": {"on_each_member's_sign": {"agree": 4, "disagree": 0}, "on_each_pair's_order": {"agree": 3, "disagree": 3}}, "PBE0-D3(BJ) against ωB97M-V": {"on_each_member's_sign": {"agree": 4, "disagree": 0}, "on_each_pair's_order": {"agree": 6, "disagree": 0}, "mean_difference": 0.0475, "mean_absolute_difference_as_percent_of_the_mean_size": 1.9, "mean_absolute_difference_in_changes_between_members_as_percent_of_their_mean_size": 5.9}, "r²SCAN-D4 against ωB97M-V": {"on_each_member's_sign": {"agree": 4, "disagree": 0}, "on_each_pair's_order": {"agree": 6, "disagree": 0}, "mean_difference": 1.04, "mean_absolute_difference_as_percent_of_the_mean_size": 40.9, "mean_absolute_difference_in_changes_between_members_as_percent_of_their_mean_size": 7.8}, "B2GP-PLYP-D3(BJ) against ωB97M-V": {"on_each_member's_sign": {"agree": 4, "disagree": 0}, "on_each_pair's_order": {"agree": 3, "disagree": 3}, "mean_difference": -0.193, "mean_absolute_difference_as_percent_of_the_mean_size": 33.7, "mean_absolute_difference_in_changes_between_members_as_percent_of_their_mean_size": 184.1}, "CCSD(T) against ωB97M-V": {"on_each_member's_sign": {"agree": 4, "disagree": 0}, "on_each_pair's_order": {"agree": 6, "disagree": 0}, "mean_difference": 0.74, "mean_absolute_difference_as_percent_of_the_mean_size": 29.1, "mean_absolute_difference_in_changes_between_members_as_percent_of_their_mean_size": 6.1}}}]}